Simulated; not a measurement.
{"formula": "Cd2PuO5", "space_group": "Cmcm", "property": "orbital make-up of the electronic states", "method": {"name": "r²SCAN+U (U = 1 eV on Pu), with Löwdin's projections of the states", "program": "dft", "known_error": "We haven't tested it with a U on an f shell, and without a U another choice of orbitals often changes a share by 10 to 60% of itself, and typically moves a centre by 0.1 eV, or by 0.3 for an early metal's d and 0.7 for a metal's p."}, "notes": ["The DFT code projects the states on free atoms' orbitals, made orthogonal by Löwdin's method, and our own script averages over energy, so counts and shares are approximate.", "A shell's centre is the mean energy of the middle 80% of its filled states, over all its element's atoms, and its marks are the means around their 10% and 90% points. Its count includes its share of the bonds, so a formally empty shell has one too.", "What a shell has below the lowest energy that is counted, as in the 2s bands of N, O and F, is left out, so its count can be short.", "In our tests against measurement (in arXiv:1505.05245 and arXiv:2007.11150), r²SCAN put the d states of Zn and Cd 1.6 to 3.2 eV too high.", "Energies are from the valence-band top, and states are counted down to −12 eV, or −17 for Cd 4d. A shell may have gaps between its marks, so its centre is a mean and needn't be a level. Weight in a distant band can pull a mark far out, and the centre too.", "The U lowers the filled states of the shell that it acts on and raises the empty ones, so these figures depend on its size.", "In reality the 5f states of Pu are much changed by spin–orbit coupling and by correlation, which are left out, so their figures are only a rough guide.", "The shares of the highest filled and the lowest empty state are means over any states that are degenerate with them. Those within 0.3 eV can differ, since a flatter band nearby can outweigh that state.", "The rest of the states lies in shells that aren't named, such as most elements' outer s, or in no orbital, as between the atoms. Most metals' empty p shells aren't projected on, so their neighbours' counts and shares take in part of that weight.", "The d shell of Pu is wide enough to take in part of the neighbours' states, so its weight in the filled states can be too high.", "The remaining notes are on the crystal's structure and ground state.", "With spin–orbit coupling a gap in r²SCAN+U is usually too narrow, so it needn't be nearer the real one than the gap without.", "r²SCAN+U can choose the wrong magnetic order, or give one to a crystal that really has none."], "caution": "The crystal's structure or ground state is in some doubt; see the notes after the results.", "structure": {"cell": {"a": 4.325, "b": 10.953, "c": 10.678}, "sites": [["Cd", "8f", 0, 0.146, 0.0725], ["Pu", "4c", 0, 0.8231, 0.25], ["O", "4c", 0, 0.288, 0.25], ["O", "8f", 0, 0.0505, 0.6199], ["O", "8f", 0, 0.299, 0.6002]], "relaxed_in": "r²SCAN+U (U = 1 eV on Pu)", "starting_structure": "a calculated one from the Alexandria database"}, "values": {"filled_shells": {"Cd 4d": {"electrons_per_atom": 9.9, "centre_eV": -6.88, "lower_mark_eV": -7.2, "upper_mark_eV": -5.4}, "Pu 6d": {"electrons_per_atom": 1.6, "centre_eV": -3.64, "lower_mark_eV": -5.8, "upper_mark_eV": -2.2}, "Pu 5f": {"electrons_per_atom": 4.7, "centre_eV": -2.01, "lower_mark_eV": -3.6, "upper_mark_eV": -0.5}, "O 2p": {"electrons_per_atom": 4.8, "centre_eV": -2.48, "lower_mark_eV": -5.0, "upper_mark_eV": -0.8}}, "shares_within_0.3_eV_of_the_valence_band_top_percent": {"O 2p": 49, "Pu 5f": 44, "Cd 4d": 2, "the rest": 4}, "shares_within_0.3_eV_of_the_conduction_band_bottom_percent": {"Pu 5f": 79, "O 2p": 17, "Pu 6d": 1, "the rest": 4}, "shares_of_the_highest_filled_state_percent": {"O 2p": 52, "Pu 5f": 42, "Cd 4d": 2, "Pu 6d": 1, "the rest": 4}, "shares_of_the_lowest_empty_state_percent": {"Pu 5f": 84, "O 2p": 11, "the rest": 4}}, "ground_state": {"method": "r²SCAN+U", "program": "dft", "energy_above_hull_meV_per_atom": 131, "magnetic_order": "antiferromagnetic"}, "notes_on_the_results": {"notes": ["The remaining notes are on the crystal's structure and ground state.", "The ground state's moments on plutonium are the spins alone, without the orbital moments that spin–orbit coupling brings. The real moments on plutonium, and their order, may be quite different, or they may vanish.", "The electrons with a U may settle in several states, and this is the lowest that a search found in this cell.", "The ground state's band edges weren't searched for again with spin–orbit coupling, so its gap with that may be too wide."]}, "run_times": {"this_property": ["r²SCAN+U single point with density of states (32 atoms, 54 k-points, 390-point k-mesh for the density of states, spin-polarised): 2.1 min on 16 vCPUs (Intel Xeon)."]}}